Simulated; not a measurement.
{"formula": "SrSF", "space_group": "Cmce", "property": "relaxed structure and formation energy", "method": {"name": "r²SCAN", "program": "dft", "known_error": "On oxides and halides in our tests, it missed measured formation enthalpies by 0.07 eV per atom and volumes by 1% on average. Its competing phases and elements may have used any of our builds. Put on one zero, their energies agreed within 0.13 meV per atom in nine of ten, but about one magnetic run in fifty ended in another state."}, "notes": ["A learned potential took the relaxation's first steps, and DFT finished it. No distortion of lower symmetry was looked for, except any that an order of spins or orbitals brings, so the crystal may be unstable against one.", "The hull is built from a list of measured and predicted phases of these elements, in the same method. Most of those were relaxed by a learned potential and then loosely by DFT, which in a few left the potential's cell as it was.", "The formation energy is relative to fcc Sr (ferromagnetic in r²SCAN, unlike the real metal; the moments lower that metal by about 8 meV per Sr atom), orthorhombic S₈ and F₂ molecules.", "The gap in r²SCAN is typically 20 to 30% too narrow, by our tests."], "structure": {"cell": {"a": 13.201, "b": 6.047, "c": 6.042}, "sites": [["Sr", "8d", 0.1489, 0, 0], ["S", "8f", 0, 0.1234, 0.3766], ["F", "8e", 0.25, 0.2573, 0.25]], "relaxed_in": "r²SCAN", "before_relaxation": {"source": "a calculated one from the Alexandria database", "space_group": "Cmce", "cell": {"a": 13.382, "b": 6.076, "c": 6.069}, "sites": [["Sr", "8d", 0.1478, 0, 0], ["S", "8f", 0, 0.1233, 0.3766], ["F", "8e", 0.25, 0.2573, 0.25]]}}, "values": {"formation_energy_eV_per_atom": -2.928, "energy_above_hull_meV_per_atom": 13, "cohesive_energy_eV_per_atom": 4.8, "band_gap_eV": 2.0, "gap_is_direct": false, "least_direct_gap_eV": 2.62, "density_g_per_cm3": 3.82, "volume_Å3_per_atom": 20.1, "magnetic_order": "none", "dimensions_of_bonding": 3, "is_polar": false, "nearest_neighbours_Å": {"S–S": 2.11, "Sr–F": 2.49}, "neighbours": {"Sr": "4 F (2 at 2.49 and 2 at 2.55 Å) and 4 S at 3.10 Å", "S": "1 S at 2.11 Å and 4 Sr at 3.10 Å", "F": "4 Sr (2 at 2.49 and 2 at 2.55 Å)"}, "shortest_distances_of_other_pairs_Å": {"Sr–Sr": 3.93}, "lowest_mixture_of_other_formulas": [{"formula": "SrF2", "space_group": "Fm-3m", "share_of_atoms": 0.5, "formation_energy_eV_per_atom": -4.24, "structure_is_from": "the Materials Project"}, {"formula": "SrS", "space_group": "Fm-3m", "share_of_atoms": 0.333, "formation_energy_eV_per_atom": -2.464, "structure_is_from": "the Materials Project"}, {"formula": "S", "share_of_atoms": 0.167}], "energy_above_that_mixture_meV_per_atom": 13}, "notes_on_the_results": {"notes": ["Through its 4 S and 4 F, Sr shares a face with 1 Sr, edges with 8 Sr, and corners with 4 Sr.", "Another structure of this formula, one built by analogy with a form of BaSF, in space group C2/m, lies 1 meV per atom above the crystal, which counts as a tie, and its volume is about 3% smaller.", "The relaxed crystal is itself among the listed phases, one from Alexandria.", "No moments survive from a start with parallel spins.", "The band gap is indirect, from the zone-boundary point k = (1, 0, 0) to a point near k = (0.95, 0.27, 0.25). The least direct gap lies at a point near k = (1, 0.2, 0.2). Here k is in the reciprocal axes of the conventional cell."]}, "run_times": {"relaxation_and_ground_state": ["The learned potential PET-MAD, first guess at the structure, which DFT may not use (12 atoms): 12 s on 4 vCPUs (Intel Xeon).", "r²SCAN single point, 2 runs (12 atoms): 12 s (36 k-points, spin-polarised) and 14 s (144 k-points) on 4 vCPUs (AMD EPYC).", "r²SCAN relaxation (12 atoms, 36 k-points, 5 steps): 13 s on 4 vCPUs (AMD EPYC).", "r²SCAN single point with band energies, 4 runs (12 atoms, 36 k-points): from 8 s (bands at 5 k-points) to 19 s (bands at 50 k-points) on 4 vCPUs (AMD EPYC), summing to 52 s.", "Together these used 6.9 vCPU-minutes."]}}